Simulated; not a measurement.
{"formula": "Bi2Se2S", "space_group": "Immm", "property": "electric field gradients and quadrupole couplings", "method": {"name": "r²SCAN+rVV10", "program": "dft", "known_error": "In our tests on 74 crystals, 83 quadrupole couplings of various elements lay typically 10% from the measured ones, and within 25% four times in five, though small ones can be far off."}, "notes": ["The gradients are for atoms at rest. Vzz is the tensor's principal value of largest size. A coupling is the size of eQVzz/h, for the isotope's tabulated quadrupole moment Q (Stone, IAEA, INDC(NDS)-0833, 2021, and for Bi arXiv:2503.19488). The gradients are calculated with harder PAW data than usual, which can change the gradients at elements other than Bi by about a tenth.", "Spin–orbit coupling is left out, which can move the gradients at and beside Bi. In our tests it moved some heavy elements' by next to nothing, and Bi's in Bi₂Se₃ by over half.", "The remaining notes are on the crystal's structure and ground state.", "Without spin–orbit coupling, the gap in r²SCAN+rVV10 of a compound of Pb, Bi or Po can be far wider than the real one, as it is in PbTe and Bi₂Te₃.", "With spin–orbit coupling a gap in r²SCAN+rVV10 is usually too narrow, so it needn't be nearer the real one than the gap without."], "structure": {"cell": {"a": 4.053, "b": 5.861, "c": 12.232}, "sites": [["Bi", "4i", 0, 0, 0.1607], ["Se", "4j", 0.5, 0, 0.3312], ["S", "2b", 0, 0.5, 0.5]], "relaxed_in": "r²SCAN+rVV10", "starting_structure": "a calculated one from the Open Quantum Materials Database"}, "values": {"sites": {"Bi": {"Vzz_1e21_V_per_m2": 11.2, "asymmetry": 0.04, "Vzz_axis": "along b (towards a neighbouring Se)", "isotope": "209Bi", "quadrupole_coupling_size_MHz": 115, "highest_NQR_line_MHz": 19.1}, "Se": {"Vzz_1e21_V_per_m2": 13.4, "asymmetry": 0.14}, "S": {"Vzz_1e21_V_per_m2": -12.0, "asymmetry": 0.05, "isotope": "33S", "quadrupole_coupling_size_MHz": 20.1, "highest_NQR_line_MHz": 10.0}}}, "ground_state": {"method": "r²SCAN+rVV10", "program": "dft", "energy_above_hull_meV_per_atom": 77, "magnetic_order": "none"}, "notes_on_the_results": {"notes": ["By Löwdin's projections, Bi's p orbital along the axis of Vzz holds 0.74 electrons, and the two across it 0.76 each on average. These counts move charge from anions to cations, so they compare only between sites with like neighbours, and to about 0.03 electron. In our tests an imbalance of under 0.2 electron followed the gradient poorly.", "The remaining notes are on the crystal's structure and ground state.", "The crystal's relaxation began in space group Pnnm with 10 atoms in the primitive cell, and ended within 0.03 Å of the higher symmetry of space group Immm.", "The crystal lies 77 meV per atom above another structure of this formula, one built by analogy with a form of Bi₂Te₂S, in space group R-3m."]}, "run_times": {"this_property": ["r²SCAN+rVV10 single point with electric field gradients (5 atoms, 243 k-points, 800 eV cutoff): 35 s on 4 vCPUs (AMD EPYC).", "r²SCAN+rVV10 single point (5 atoms, 243 k-points): 14 s on 4 vCPUs (AMD EPYC).", "Together these used 3.3 vCPU-minutes."]}}